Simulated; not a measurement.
{"formula": "BiSn5Se7", "space_group": "Cmcm", "property": "Bader charges", "method": {"name": "r²SCAN+rVV10, with Bader's analysis of the density", "program": "our DFT code", "known_error": "In our tests on over 100 crystals, our DFT code's and VASP's mean charges of an element differed by 0.01 e in the median, and by about 0.3 e at most, in perchlorates, where our DFT code's match a calculation with all the electrons."}, "notes": ["Sites are numbered by element in the order of the structure's list, and are given only where an element's atoms differ by 0.05 e or more.", "A Bader charge is not an oxidation state: in a salt it's usually smaller, and in an alloy it also counts how the atoms share the space.", "Our own script averages the atoms' charges, and gives any maximum of the density on a bond between two like atoms of a non-metal or metalloid to those atoms.", "Electrons between the atoms, as in an electride, count as an atom's unless the density has a maximum there.", "The values leave out spin–orbit coupling."], "values": {"mean_charges_e": {"Bi": 1.08, "Sn": 0.97, "Se": -0.85}, "charges_of_unlike_sites_e": {"Se1": -0.78, "Se2": -0.87, "Se3": -0.82, "Se4": -0.87}, "mean_basin_volumes_Å3": {"Bi": 25.6, "Sn": 22.4, "Se": 30.3}}, "structure": {"cell": {"a": 4.102, "b": 13.713, "c": 24.898}, "sites": [["Bi", "4c", 0, 0.2099, 0.25], ["Sn", "4a", 0, 0, 0], ["Sn", "8f", 0, 0.27, 0.5768], ["Sn", "8f", 0, 0.4611, 0.1491], ["Se", "4c", 0, 0.5597, 0.25], ["Se", "8f", 0, 0.0916, 0.1094], ["Se", "8f", 0, 0.1852, 0.679], ["Se", "8f", 0, 0.3649, 0.0374]], "relaxed_in": "r²SCAN+rVV10", "starting_structure": "a calculated one from the Alexandria database"}, "ground_state": {"method": "r²SCAN+rVV10", "program": "our DFT code", "energy_above_hull_meV_per_atom": 48, "magnetic_order": "none"}, "run_times": {"this_property": ["Our DFT code, r²SCAN+rVV10 single point with Bader charges (26 atoms, 160 k-points): 2.0 min on 16 vCPUs (Intel Xeon)."]}}